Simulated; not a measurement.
{"formula": "Zr3SnO8", "space_group": "P-43m", "property": "core-level shift in X-ray photoemission", "of": {"line": "O 1s", "reference": "IrO₂, in space group 136"}, "method": {"name": "r²SCAN without spin–orbit coupling, with a core electron taken out of one atom in a supercell of 48 atoms, and the valence electrons relaxed (ΔSCF). Our own script subtracts the reference crystal's result", "program": "VASP 6.6.1, with our DFT code and pydefect 0.10.1 for a charged supercell's images", "known_error": "In our tests on 16 lines of oxides with a gap, 11 shifts were 0.4 to 1.5 eV above the measured ones, by 1.1 on average, and the others, which were Ti's and those of the narrow-gap Bi₂O₂Se, were up to 0.8 below them."}, "notes": ["The hole leaves the supercell charged. The screening part includes a correction of +0.51 eV for its periodic images, with the electrons' permittivity of 5.0 that our DFT code gives in r²SCAN.", "Counted from the valence band's top, as the known error's measurements of such crystals are too, a shift tells as much of that top as of the atom's charge. Counted from the Fermi level, as most spectra are, the line would lie higher by up to that top's real distance from the conduction band. The top is r²SCAN's, whose error differs between kinds of state, so a small shift between two crystals with unlike tops may be the functional's.", "The sites of O are numbered as the structure lists them, and a value without a site is the mean over its atoms.", "A positive shift is a higher binding energy than the reference's. The initial-state part is from the level's depth in the ground state, and the screening part is positive where the hole is screened less well than in the reference. Satellites, vibrations and surfaces are left out.", "The level's depth is from the crystal's own cell, and the screening part from two runs of the supercell with the same settings, with the hole and without. There the hole's atom is a species of its own, and the others may have softer PAW files.", "The reference was calculated at its measured structure.", "The remaining notes are on the crystal's structure and ground state.", "The gap in r²SCAN is typically 20 to 30% too narrow, by our tests."], "structure": {"cell": {"a": 5.128}, "sites": [["Zr", "3c", 0, 0.5, 0.5], ["Sn", "1a", 0, 0, 0], ["O", "4e", 0.2219, 0.2219, 0.2219], ["O", "4e", 0.711, 0.711, 0.711]], "relaxed_in": "r²SCAN", "starting_structure": "a calculated one from the Alexandria database"}, "values": {"binding_energy_from_the_valence_band_top_eV": 527.74, "binding_energy_shift_eV": -2.26, "initial_state_part_eV": -3.71, "screening_part_eV": 1.45, "binding_energy_from_the_valence_band_top_by_site_eV": {"O1": 527.96, "O2": 527.52}, "binding_energy_shift_by_site_eV": {"O1": -2.04, "O2": -2.48}, "initial_state_part_by_site_eV": {"O1": -3.51, "O2": -3.91}, "screening_part_by_site_eV": {"O1": 1.47, "O2": 1.43}, "counted_from": "the valence band's top", "reference_counted_from": "the Fermi level"}, "ground_state": {"method": "r²SCAN", "program": "our DFT code", "energy_above_hull_meV_per_atom": 48, "magnetic_order": "none"}, "run_times": {"this_property": ["Our DFT code, r²SCAN DFPT permittivity and Born charges with their ground state (12 atoms, 5×5×5 k-mesh, further k-points of its own for the field's response): 9 s on 4 vCPUs (AMD EPYC 9R45).", "pydefect, image-charge correction: 2 s on 4 vCPUs (Intel Xeon).", "Its runs, timed or not, include those on its reference."]}}